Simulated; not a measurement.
{"property": "binding of a point defect to a dislocation", "host": "GaP", "host_structure": "zinc-blende", "dislocation": "90° Shockley partial", "burgers_vector": "1/6⟨112⟩, 2.23 Å long", "line": "⟨110⟩", "glide_plane": "{111}", "core": "P core", "form": "glide set, with the double-period reconstruction", "defect": "B in place of Ga", "series": ["Substitutes for Ga, and its vacancy, at the 90° Shockley partial (P core; double period) in GaP, by defect", "B in place of Ga at the dislocations of GaP, by dislocation"], "definition": "The defect's energy in the perfect crystal less that at its best place found at the core, each over the same cell without it, so that a positive value means attraction. The defect is defined by the atoms added and removed, and may take any shape. The main value has the Fermi level at the middle of each method's own gap, and on each side the charge that HSE06 makes stable there, among those found. The cores' own bands keep their filling.", "cell": "A periodic cell of 576 atoms, 15.4 Å long along the line, has two straight dislocations of opposite sign, joined by a ribbon of intrinsic stacking fault. Each lies 19 Å from the nearest other, and the cell was strained to cancel its mean stress, except along the line. The two cores are chemically unlike, and can carry opposite charges, which shifts each one's electrostatic potential. One dislocation takes the defect.", "method": "Plane-wave PAW DFT in our DFT code, at 0 K, with no vibrations or spin–orbit coupling. Every run has a cutoff of 330 eV (the middle of its fade, and below the program's default for many elements) and Gaussian smearing of 0.01 eV. r²SCAN relaxed the structures, at its own lattice. The values in HSE06 and a dielectric-dependent r²SCAN hybrid (10.7% exact exchange, which is 1/ε∞ in r²SCAN) are single points on those. Each supercell's energy follows our DFT code's search for lower electronic states, magnetic ones included. The reference is a perfect supercell of 576 atoms with the same length along the line. Forces are under 0.02 eV/Å, at the k-point (¼, ¼, ¼). Charged cells have Kumagai and Oba's correction, with r²SCAN's static permittivity (a mean of 11.4), and the two cells are aligned by the potential at the atoms farthest from the cores. A charge counts only where our own test finds its carriers bound to the defect, and not spread through the cell or along a core. A carrier that only a hybrid's own relaxation would trap is missed.", "search": "At the core the learned potential PET-MAD made 65 relaxations, from unlike sites and from random leaps. At each charge of the main search another learned potential relaxed 45 starts. DFT relaxed 22 structures: the lowest of those and some sites picked for their strain or bonding, and at other charges its own lowest and some with a bond opened. The perfect crystal was searched likewise, with 4 in DFT.", "known_errors": "This kind of calculation missed its small check against measurements. In Si, r²SCAN binds neutral O 44% and neutral B 90% more strongly than measured, and neutral Au 53% more weakly, though measurements average over sites. A weaker check of sites, mostly against images of nitride alloys, passed with 9 of 10: in eight cases in GaN, AlN and diamond (four from one experiment) r²SCAN puts the solute on the observed side of the core, as its size alone would, and in GaN it picks the dislocation that gathers more Al, but not the one that gathers more Mg. Binding energies in other hosts, and the charge levels, are unchecked. In 15 repeats, a cell with 1.8 times the atoms changed r²SCAN's binding by 0.025 eV (3%) on average, and by up to 0.08 eV (20%) for a charged dopant in GaAs. In 5, a longer line changed it by 0.016 eV (1%) on average. In 29 random cases, two searches from different seeds, one twice as wide and neither with exchanges of atoms, gave main values within 0.05 eV in 25. For a vacancy and an interstitial in SiC they differed by 0.6 and 0.7 eV (19 and 66%). In 6 cases the energy at some charge differed by over 0.1 eV, so the other charges and the levels are less sure. On 67 bindings in 14 semiconductors, r²SCAN in VASP differed by 0.024 eV (2%) on average, and at most by 0.18 eV (43%), for Cu in InP. That leaves out five in which VASP ended in another spin state, and those in which it gave no value. In 58 tests of r²SCAN, PBEsol and RPBE on small cells, these settings gave forces within 0.5% of those at 600 eV with the default cores.", "doubts": ["Some of these results are doubtful; see the notes after them."], "charge": {"at_the_core": 0, "in_the_perfect_crystal": 0}, "binding_energy_eV": {"r²SCAN": 0.48, "HSE06": 0.49, "dielectric-dependent r²SCAN hybrid": 0.49}, "agreement": "All find attraction. They span 0.01 eV, or 2% of their mean size.", "by_charge": {"+2": {"r²SCAN at the core": "leaves holes in a band", "r²SCAN in the perfect crystal": "leaves holes in a band"}, "0": {"r²SCAN at the core": "4 P at 2.02–2.06 Å, 0.0 μB", "r²SCAN in the perfect crystal": "4 P at 2.07 Å, 0.0 μB", "binding_eV": {"r²SCAN": 0.48, "HSE06": 0.49}}, "−2": {"r²SCAN at the core": "4 P at 1.98–2.07 Å, 0.0 μB, but not stable while the clean core is neutral, so the core itself may hold these carriers", "r²SCAN in the perfect crystal": "leaves electrons in a band"}, "−3": {"r²SCAN at the core": "4 P at 2.02–2.06 Å, 1.0 μB, but not stable while the clean core is neutral, so the core itself may hold these carriers", "r²SCAN in the perfect crystal": "not calculated"}}, "charge_levels": {"about": "Transitions between the charges that count, in eV above the perfect crystal's valence edge, so with no shallow, hydrogen-like ones. HSE06 has only the charges that r²SCAN makes stable, or nearly so, in or near its gap, at the core or in the crystal. The core's are given only within the window in which the clean core stays neutral, as judged by the clean array's bands and by opening a bond to trap two carriers. Here it's narrowed by a deeper trap, which separate runs found by relaxing a guest's charged form without the guest.", "r²SCAN": {"crystal's_gap": 1.85, "in_the_perfect_crystal": "none found", "window": [0.45, 0.92], "at_the_core": "none found", "binding_eV_with_the_Fermi_level_at_the_window's_ends": [0.48, 0.48]}, "HSE06": {"crystal's_gap": 2.23, "in_the_perfect_crystal": "none found", "window": [0.52, 1.25], "at_the_core": "none found", "binding_eV_with_the_Fermi_level_at_the_window's_ends": [0.49, 0.49]}}, "by_place": {"about": "r²SCAN's binding at each unlike place that it relaxed, with the charge 0 there and in the perfect crystal.", "columns": ["x from the core's middle (Å)", "y", "the clean site's volume (% over the crystal's)", "nearest atoms", "binding (eV)"], "rows": [[-2.1, -5.8, -3.9, "4 P at 2.02–2.06 Å", 0.48], [-3.0, -2.6, -3.6, "4 P at 2.01–2.07 Å", 0.47], [3.2, -2.6, -2.1, "4 P at 2.01–2.08 Å", 0.4], [0.0, -2.7, -0.4, "4 P at 1.98–2.15 Å", 0.25], [-10.9, -8.8, 0.0, "4 P at 2.07 Å", 0.0, "between the dislocations"], [0.8, 0.6, 3.7, "4 P at 2.03–2.16 Å", -0.25], [4.2, 0.8, 6.4, "3 P at 1.92–1.99 Å", -0.47]]}, "structures_in_r²SCAN": {"about": "Of the main states. Atoms are given in Å from the guest, with z along the line, and at the core y normal to {111}. The crystal's nearest neighbours are 2.36 Å apart. A Löwdin charge depends on its basis, and suits only a comparison of the two places.", "clean_core": {"period_ang": 7.71, "in_7.71_ang_of_line": {"rings_of_3_4_5_or_7_atoms": {"5": 4, "7": 8}, "atoms_without_their_four_usual_neighbours": {"P bonded to 3 Ga and 1 P": 4}}, "shortest_and_longest_bonds_ang": {"Ga–P": [2.29, 2.49], "P–P": [2.25, 2.25]}, "least_and_greatest_bond_angle_deg": [93, 133]}, "at_the_core": {"ang_from_the_core's_middle": 6.1, "side": "the extra half-plane's (compressed)", "clean_site's_Voronoi_volume_percent_over_the_crystal's": -3.9, "clean_site's_neighbours": {"P": 4}, "electron's_potential_energy_at_the_clean_site_over_the_far_atoms'_eV": -0.07, "nearest_atoms": "4 P at 2.02–2.06 Å", "ang_off_its_site": 0.05, "host_atoms_that_moved_over_0.3_bonds": 0, "Lowdin_charge_e": -0.41, "moment_added_to_the_cell_muB": 0.0, "atoms": ["B 0.00 0.00 0.00", "P 0.01 2.02 0.00", "P -1.93 -0.63 -0.01", "P 0.96 -0.66 -1.69", "P 0.96 -0.65 1.70", "Ga 3.21 -0.01 -1.78", "Ga -2.16 -3.00 -0.02", "Ga 2.08 3.05 0.23", "Ga -3.18 0.10 -1.90", "Ga -3.19 0.08 1.87", "Ga -0.98 3.05 1.87", "Ga 1.07 -3.01 1.88", "Ga 1.07 -3.02 -1.89", "Ga 3.22 0.00 1.95", "Ga 0.04 0.08 -3.76", "Ga -0.92 3.13 -1.88", "Ga 0.04 0.08 3.78"]}, "in_the_perfect_crystal": {"nearest_atoms": "4 P at 2.07 Å", "ang_off_its_site": 0.0, "host_atoms_that_moved_over_0.3_bonds": 0, "Lowdin_charge_e": -0.39, "moment_added_to_the_cell_muB": 0.0, "relaxation_volume_from_the_cell's_pressure_ang3": -20.5, "atoms": ["B 0.00 0.00 0.00", "P 0.00 2.07 0.00", "P -1.95 -0.69 0.00", "P 0.98 -0.69 1.69", "P 0.98 -0.69 -1.70", "Ga -1.09 3.07 1.89", "Ga -1.09 3.07 -1.89", "Ga -3.25 0.00 1.89", "Ga -3.25 0.00 -1.89", "Ga 2.18 3.07 0.00", "Ga -2.17 -3.08 0.00", "Ga 3.26 0.00 1.88", "Ga 1.08 -3.08 -1.88", "Ga 3.26 0.00 -1.88", "Ga 1.08 -3.08 1.88", "Ga -0.01 0.00 3.78", "Ga -0.01 0.00 -3.78"]}}, "notes_on_the_results": {"doubts": ["In r²SCAN the clean cell would itself take up charge at that Fermi level, so the neutral line isn't the true reference there."]}, "run_times": ["r²SCAN relaxation of the host alone in the dipole's cell, with a search for lower electronic states, in our DFT code (576 atoms): 44 s on one H200.", "a search of a defect's sites and shapes, with the learned potential PET-MAD, 2 runs (576 atoms): 188 to 333 s each on 16 vCPUs (AMD EPYC, AMD EPYC 9755).", "r²SCAN relaxation of the defect in the dipole's cell, with a search for lower electronic states, in our DFT code, 22 runs (576 atoms): 42 to 248 s each on one H100.", "relaxations with a learned potential, and not DFT, 7 runs (576 atoms): 4 to 15 s each on one shared H100.", "r²SCAN relaxation of the host after the guest has left, in the dipole's cell, with a search for lower electronic states, in our DFT code, 4 runs (576 atoms): 46 to 83 s each on one H100.", "HSE06 single point of the defect in the dipole's cell, with a search for lower electronic states, in our DFT code, 3 runs (576 atoms): 87 to 113 s each on one H100.", "HSE06 single point of the host alone in the dipole's cell, with a search for lower electronic states, in our DFT code (576 atoms): 79 s on one H200.", "r²SCAN relaxation of carriers that the clean core traps, in the dipole's cell, with a search for lower electronic states, in our DFT code, 2 runs (576 atoms): 50 to 233 s each on one H100.", "HSE06 single point of carriers that the clean core traps, in the dipole's cell, with a search for lower electronic states, in our DFT code (576 atoms): 93 s on one H100.", "dielectric-dependent r²SCAN hybrid single point of the defect in the dipole's cell, with a search for lower electronic states, in our DFT code (576 atoms): 115 s on one H100.", "dielectric-dependent r²SCAN hybrid single point of the host alone in the dipole's cell, with a search for lower electronic states, in our DFT code (576 atoms): 105 s on one H200.", "r²SCAN relaxation of the host alone in the perfect supercell, with a search for lower electronic states, in our DFT code (576 atoms): 35 s on one H200.", "r²SCAN relaxation of the defect in the perfect supercell, with a search for lower electronic states, in our DFT code, 4 runs (576 atoms): 42 to 54 s each on one H100.", "HSE06 single point of the defect in the perfect supercell, with a search for lower electronic states, in our DFT code (576 atoms): 89 s on one H100.", "HSE06 single point of the host alone in the perfect supercell, with a search for lower electronic states, in our DFT code (576 atoms): 79 s on one H200.", "dielectric-dependent r²SCAN hybrid single point of the defect in the perfect supercell, with a search for lower electronic states, in our DFT code (576 atoms): 122 s on one H100.", "dielectric-dependent r²SCAN hybrid single point of the host alone in the perfect supercell, with a search for lower electronic states, in our DFT code (576 atoms): 112 s on one H200."]}